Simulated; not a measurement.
{"formula": "YCu4Al", "space_group": "Cmmm", "property": "electron–phonon coupling and superconductivity", "method": {"name": "Harmonic phonons and their coupling to the electrons by linear response in r²SCAN, without spin–orbit coupling, and then the isotropic Eliashberg equations, with an assumed μ* of 0.13, the conventional value (arXiv:cond-mat/9604124), which we take at the phonons' root mean square energy", "program": "dft", "known_error": "In our tests on 39 superconductors it gave 0.3 to 5.5 times the measured transition temperature, and typically 1.3 times, on 20 its λ was typically 1.5 times the value inferred from experiment, and a few metals that hardly superconduct, or don't, got transitions of up to 12 K."}, "notes": ["The mesh of phonons stands for a supercell 12 Å wide. The electrons' smearing of 0.4 eV, with which the phonons were calculated, can hide a weak charge-density wave. For the sums over the Fermi surface, the phonons and their coupling were interpolated onto a much denser mesh.", "A transition temperature of zero means that none was found down to 0.1 K."], "caution": "Some of these results are doubtful; see the notes after them.", "values": {"electron_phonon_coupling_lambda": 0.33, "lambda_by_the_element_that_moves": {"Y": 0.08, "Cu": 0.21, "Al": 0.04}, "three_lowest_branches_share_of_lambda_percent": 30, "most_strongly_coupled_share_of_the_zone_that_gives_half_of_lambda_percent": 46, "superconducting_temperature_K": 0.0, "superconducting_temperature_at_other_mu_star_K": {"0.10": 0.21, "0.16": 0}, "superconducting_temperature_anisotropic_K": 0.0, "sommerfeld_coefficient_with_phonon_enhancement_mJ_per_K2_per_mol_of_formula_units": 8.7, "states_of_both_spins_at_fermi_level_per_eV_per_atom": 0.46, "plasma_energy_eV": 6.1, "root_mean_square_fermi_speed_1e6_m_per_s": 0.68, "coupling_weighted_logarithmic_mean_phonon_energy_meV": 16, "coupling_weighted_root_mean_square_phonon_energy_meV": 20, "lambda_times_mean_square_phonon_energy_meV2": 130, "phonon_energy_below_which_half_of_lambda_lies_meV": 15, "highest_phonon_energy_meV": 45}, "structure": {"cell": {"a": 5.076, "b": 8.654, "c": 4.117}, "sites": [["Y", "2a", 0, 0, 0], ["Cu", "4f", 0.25, 0.25, 0.5], ["Cu", "4i", 0, 0.3326, 0], ["Al", "2c", 0.5, 0, 0.5]], "relaxed_in": "r²SCAN", "starting_structure": "a calculated one, made by putting other elements into a structure from the Materials Project or the Crystallography Open Database and relaxing it with the learned potential PET-OMat"}, "ground_state": {"method": "r²SCAN", "program": "dft", "energy_above_hull_meV_per_atom": 0, "magnetic_order": "none"}, "notes_on_the_results": {"notes": ["With an eighth of the points on the mesh for the Fermi surface, λ comes out within 1%. The full mesh's density of states is within 3% of the converged one. The phonons' own mesh wasn't refined. The phonons were calculated directly at none of the wavevectors that would double the primitive cell, so an instability there could be missed.", "The remaining notes are on the crystal's structure and ground state.", "Learned potentials relaxed some other structures of this formula and put them higher, and DFT didn't calculate them, so one may still be lower."]}, "run_times": {"this_property": ["r²SCAN single point, 2 runs (6 atoms): 6 s (96 k-points) and 24 s (1,000 k-points) on 4 vCPUs (Intel Xeon).", "r²SCAN relaxation (6 atoms, 420 k-points, 2 steps): 16 s on 4 vCPUs (Intel Xeon).", "r²SCAN DFPT electron–phonon coupling with its ground state, Boltzmann resistivity and Eliashberg equations (6 atoms, 9×9×9 k-mesh, 3×3×3 q-mesh, 20×20×20 fine k- and q-mesh): 13 min on 60 vCPUs (Intel Xeon).", "Together these used 13 vCPU-hours."]}}